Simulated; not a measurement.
{"formula": "Sr2Si5N8", "space_group": "Pmn2_1", "property": "vacancy", "of": {"defect": "N vacancy", "site": ["N", "4b", 0.2473, 0.0872, 0.6964], "charge": 0}, "method": {"name": "r²SCAN supercell, relaxed in a fixed cell", "program": "dft", "known_error": "In 25 pure metals the vacancy's energy was 0.3 eV from the measured one on average and up to 1.1 eV off, and five vacancies other than O's in compounds with a gap were 0.2 to 1.1 eV too low; no alloy or metallic compound was checked, and of magnetic compounds only two oxides, whose O vacancies were 0.3 and 0.9 eV too high."}, "notes": ["It is in a supercell of 120 atoms that repeats every 11.6 Å.", "In the compound the chemical potential of N is at most its element's, and wherever it is lower, the vacancy costs less by as much.", "Only the neutral defect was calculated, though in a crystal with a gap a charged one may cost less.", "An element's sites are numbered in the order in which the structure lists them.", "The remaining notes are on the crystal's structure and ground state.", "The gap in r²SCAN is typically 20 to 30% too narrow, by our tests."], "values": {"formation_energy_with_its_atom_put_in_its_element_eV": 4.65, "the_same_with_no_atom_moved_eV": 4.98, "element_as": "N₂ molecules", "change_of_net_moment_muB": 1.0}, "structure": {"cell": {"a": 5.707, "b": 6.834, "c": 9.331}, "sites": [["Sr", "2a", 0, 0.117, 0], ["Sr", "2a", 0, 0.1285, 0.3682], ["Si", "2a", 0, 0.5801, 0.9071], ["Si", "2a", 0, 0.5982, 0.4663], ["Si", "2a", 0, 0.9453, 0.6907], ["Si", "4b", 0.2482, 0.6672, 0.1854], ["N", "2a", 0, 0.414, 0.5951], ["N", "2a", 0, 0.5746, 0.0965], ["N", "2a", 0, 0.8093, 0.8462], ["N", "2a", 0, 0.8255, 0.5299], ["N", "4b", 0.2473, 0.0872, 0.6964], ["N", "4b", 0.2494, 0.5559, 0.3573]], "relaxed_in": "r²SCAN", "starting_structure": "a calculated one from the Materials Project"}, "ground_state": {"method": "r²SCAN", "program": "dft", "energy_above_hull_meV_per_atom": 0, "magnetic_order": "none"}, "notes_on_the_results": {"notes": ["Of the sites that DFT relaxed, the cheapest is N5.", "Relaxing moves the nearest atoms: 2 Si by 0.08 Å inwards on average.", "The crystal's gap in r²SCAN is 3.73 eV, and the vacancy leaves 1.0 electrons in it, about 2.3 eV above the valence band. Its empty levels lie down to about 0.2 eV under the conduction band, and further filled levels lie up to about 0.2 eV above the valence band.", "A learned potential (PET-OMat) gave DFT its first guesses, and found no other low minimum by pushing the atoms around this vacancy. Also relaxed: N4, 0.40 eV higher (its largest move is Si's 0.30 Å, its shortest new contact is Si–Si at 2.63 Å and its highest filled level lies about 2.6 eV above the valence band); N3, 0.40 eV higher (its largest move is Si's 0.22 Å and its highest filled level lies about 2.2 eV above the valence band). Further sites were relaxed only with that potential, which puts N1, N6 and N2 higher, though it can misrank them."]}, "run_times": {"this_property": ["The learned potential PET-OMat, relaxations of a supercell with a vacancy (119 atoms, 6 defect positions): 2.5 min on 16 vCPUs (AMD EPYC).", "r²SCAN relaxation in a fixed cell, 7 runs (4 k-points): from 34 s (120 atoms, 6 steps) to 74 s (119 atoms, spin-polarised, 7 steps) on 16 vCPUs (AMD EPYC), summing to 6.6 min.", "r²SCAN single point, 10 runs (119 atoms, spin-polarised): from 26 s (4 k-points) to 2.2 min (16 k-points) on 16 vCPUs (AMD EPYC), summing to 8.1 min.", "r²SCAN single point, 2 runs (30 atoms): 16 s (16 k-points) and 30 s (64 k-points) on 4 vCPUs (AMD EPYC).", "Together these used 4.6 vCPU-hours.", "Its runs, timed or not, include those on the perfect crystal, but not any shared ones behind its element's energy."]}}